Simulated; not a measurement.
{"formula": "LuCuO3", "space_group": "Pnma", "property": "dielectric response", "method": {"name": "r²SCAN perturbation theory, at 0 K", "program": "dft", "known_error": "In our tests against measurements, in r²SCAN, electronic permittivities over 5, in transition metals' compounds, were typically 16% too high (12 crystals), and static ones under 20 in those compounds were 13% off (10, mostly measured at room temperature)."}, "notes": ["In our tests on crystals that have gaps under 1.5 eV and no Pb or Bi, the electronic permittivity was up to 40% off.", "Our six compounds of Cu had electronic permittivities 15 to 38% too high.", "The indices and the reflectance, at normal incidence, hold well below the gap and above the vibrations, and the polarisability is by Clausius and Mossotti's relation. A single permittivity is a mean over directions, and the single index and the reflectance follow from the mean electronic permittivity. The principal indices are listed lowest first, and the birefringence is their spread.", "Tensors have x along a and y in the plane of a and b, and a Born tensor is that of the atom at its site's listed position, with a row for each direction of the field. An element's sites are numbered in the structure's order.", "The listed frequencies are harmonic, at Γ and transverse, with each degenerate set given once. Stability away from Γ wasn't calculated."], "caution": "Some of these results are doubtful; see the notes after them.", "values": {"static_permittivity": 17.7, "electronic_permittivity": 9.95, "ionic_permittivity": 7.75, "refractive_index": 3.15, "principal_refractive_indices": [3.002, 3.142, 3.311], "birefringence": 0.309, "reflectance_below_the_gap": 0.269, "electronic_polarisability_Å3_per_formula_unit": 9.66, "static_permittivity_tensor": [[14.5, 0, 0], [0, 17.9, 0], [0, 0, 20.6]], "electronic_permittivity_tensor": [[9.01, 0, 0], [0, 11.0, 0], [0, 0, 9.87]], "born_charges_e": [{"site": "Lu", "mean": 3.77, "tensor": [[3.58, 0, -0.25], [0, 3.56, 0], [1.17, 0, 4.16]]}, {"site": "Cu", "mean": 1.92, "tensor": [[1.23, -0.4, -0.18], [-0.54, 2.29, -1.1], [-0.12, 0.22, 2.24]]}, {"site": "O1", "mean": -1.67, "tensor": [[-1.45, 0, 0.43], [0, -2.42, 0], [-0.1, 0, -1.15]]}, {"site": "O2", "mean": -2.01, "tensor": [[-1.68, 0.04, 0.45], [0.28, -1.71, -0.08], [-0.34, 0.15, -2.63]]}], "infrared_active_frequencies_cm-1": [80, 116, 160, 168, 175, 187, 188, 226, 240, 275, 291, 321, 334, 344, 399, 419, 443, 516, 516, 557, 558, 598, 621, 627, 649], "permittivity_that_each_adds": [0.19, 0.0, 1.12, 1.02, 0.04, 1.13, 0.27, 0.28, 0.01, 0.38, 0.0, 0.03, 0.19, 0.86, 0.86, 0.42, 0.12, 0.01, 0.11, 0.06, 0.0, 0.01, 0.27, 0.1, 0.25], "other_optical_frequencies_cm-1": [78, 104, 108, 133, 139, 156, 161, 162, 180, 209, 312, 331, 333, 337, 337, 347, 364, 373, 377, 385, 388, 421, 489, 508, 512, 536, 549, 588, 602, 605, 617, 642], "highest_polar_longitudinal_frequency_cm-1": 675}, "structure": {"cell": {"a": 6.124, "b": 6.878, "c": 5.133}, "sites": [["Lu", "4c", 0.1036, 0.25, 0.4763], ["Cu", "4a", 0, 0, 0], ["O", "4c", 0.4499, 0.25, 0.6274], ["O", "8d", 0.1544, 0.5522, 0.7026]], "relaxed_in": "r²SCAN", "starting_structure": "a calculated one from the Open Quantum Materials Database"}, "ground_state": {"method": "r²SCAN", "program": "dft", "energy_above_hull_meV_per_atom": 47, "magnetic_order": "none"}, "notes_on_the_results": {"notes": ["The k-mesh may be coarse for the vibrations. It wasn't refined further, since a small error in their forces would change the static permittivity by under 4%.", "The least direct gap is only 0.51 eV in r²SCAN, whose gaps are usually too narrow, so the electronic permittivity and the figures that grow with it may be too large. In our tests r²SCAN's ε∞ was 7% above measurement in GaAs, but 29% in Cu₂O, whose band edge has d states.", "Of the 7.75 that the ions add to the mean permittivity, 1.13 comes from the vibration at 187 cm⁻¹ (kinetic energy 60% Cu, 20% Lu and 20% O), 1.12 from that at 160 cm⁻¹ (49% Cu, 35% Lu and 16% O) and 1.02 from that at 168 cm⁻¹ (51% Cu, 34% Lu and 15% O). The lowest vibration that adds 0.1 or more is at 80 cm⁻¹ (71% Lu and 22% Cu), and adds 0.19. The polar vibrations' mean frequency, weighted by what each adds and taken over inverse squares, is 206 cm⁻¹.", "The lowest optical vibration's kinetic energy is 78% Lu and 19% Cu, and the highest one's 83% O and 17% Cu.", "The structure's symmetry forbids piezoelectricity.", "The remaining notes are on the crystal's structure and ground state.", "Learned potentials relaxed some other structures of this formula and put them higher, and DFT didn't calculate them, so one may still be lower.", "In r²SCAN, a gap as narrow as this crystal's is often half the real one, or less."]}, "run_times": {"this_property": ["r²SCAN DFPT Γ-point phonons, permittivity and Born charges with their ground state (20 atoms, 180 k-points, further k-points of its own for the field's response): 3.6 min on 16 vCPUs (AMD EPYC)."]}}